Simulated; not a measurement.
{"formula": "Y3Ga5O12", "space_group": "Ia-3d", "property": "each d shell's own U and V, and the gap and moments with them", "method": {"name": "linear response for U and V in r²SCAN, starting from the crystal as relaxed in r²SCAN", "program": "dft", "settings": {"element": "Y"}, "run_in": "r²SCAN+U+V", "as_run": ["The DFT code calculated U and V by linear response in r²SCAN, without spin and with no atom moved, and repeated that until they were self-consistent."], "by_quantity": ["band gap: r²SCAN with its own U and V"], "in_general": "U, the repulsion within a d shell, and V, that with the ligands' p shells, come from their occupations' response to shifted levels, self-consistently in r²SCAN, on the ground state's structure and magnetic order. A U belongs to its functional and orbitals, here the 2+ ions'. Gaps missed measured ones by 0.4 eV on average in chlorides, bromides and chalcogenides, and 1 in oxides. MnF₂'s is over 3 eV too narrow. The DFT code calculates the states, their responses and each U and V. Our own scripts take means, gaps and orbitals' shares from its outputs, and the middle of any V that it gives only as a range.", "caveats": ["U and V are calculated, but the orbitals on which they act were chosen here partly for giving gaps nearer to some measured ones, perhaps including this crystal's."]}, "notes": ["The DFT code calculated U and V by linear response in r²SCAN, without spin and with no atom moved, and repeated that until they were self-consistent."], "values": {"mean_U_by_linear_response_in_r²SCAN_in_eV": 2.7, "mean_V_to_the_ligands_by_linear_response_in_r²SCAN_in_eV": 0.6, "band_gap_by_r²SCAN+U+V_in_eV": 4.27, "band_gap_by_r²SCAN+U_with_its_own_U_and_no_V_in_eV": 4.26, "largest_moment_of_an_atom_by_r²SCAN+U+V_in_μB": 0}, "structure": {"cell": {"a": 12.282}, "sites": [["Y", "24c", 0.125, 0, 0.25], ["Ga", "16a", 0, 0, 0], ["Ga", "24d", 0.375, 0, 0.25], ["O", "96h", 0.0276, 0.0552, 0.6499]], "relaxed_in": "r²SCAN", "starting_structure": "a measured one from the Crystallography Open Database"}, "notes_on_the_results": {"notes": ["U: Y 2.70 eV. V: Y–O 0.57 eV at 2.34 Å and 0.63 eV at 2.44 Å.", "Raising the d levels of one Y atom drives electrons out of its shell at 0.152 per eV with the potential held, and at 0.110 once the other electrons have responded. U is roughly the difference of those two rates' reciprocals.", "Occupations of the natural d orbitals, out of 1: Y, 1.11 electrons, 0.16, 0.14 × 2, 0.06 × 2 of each spin.", "Band gap: U and V give 4.27 eV, the same U alone gives 4.26 eV, and plain r²SCAN gives 4.27 eV.", "Within 0.3 eV of the k-mesh's band edges, the valence band is 95% O p, and the conduction band 5% O p, 3% Y d and 92% other orbitals. Here d is counted on the 2+ ions' orbitals, and the other orbitals are all the rest, such as s bands and the other cations' empty shells."]}, "run_times": {"this_calculation": ["r²SCAN+U+V self-consistent Hubbard parameters by DFPT with ground states and bands (80 atoms, 2×2×2 k-mesh, 1×1×1 q-mesh): 12 min on 60 vCPUs (AMD EPYC)."]}}